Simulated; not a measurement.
{"formula": "Co6Si2B", "space_group": "P-62m", "property": "electric field gradients and quadrupole couplings", "method": {"name": "r²SCAN", "program": "dft", "known_error": "In our tests on 74 crystals, none a known magnet or with a U, 83 quadrupole couplings lay typically 10% from the measured ones, but small ones can be far off, and in four salts with nearly degenerate d orbitals Fe's Mössbauer splittings were mostly 1.6 to 3 times too large."}, "notes": ["The gradients are for atoms at rest. Vzz is the tensor's principal value of largest size. A coupling is the size of eQVzz/h, for the isotope's tabulated quadrupole moment Q (Stone, IAEA, INDC(NDS)-0833, 2021). A site's number counts its element's sites in the structure's order.", "The remaining notes are on the crystal's structure and ground state.", "r²SCAN puts the magnetic metals Cr, Fe and Co too low in energy beside many of their compounds, so one that has been made can seem unstable, most of all where that element is among its competing phases.", "r²SCAN can give a metal moments that are too large, or that the real one lacks, and can choose the wrong order."], "caution": "Some of these results are doubtful; see the notes after them.", "structure": {"cell": {"a": 6.212, "c": 2.705}, "sites": [["Co", "3f", 0.244, 0, 0], ["Co", "3g", 0.6073, 0, 0.5], ["Si", "2c", "1/3", "2/3", 0], ["B", "1b", 0, 0, 0.5]], "relaxed_in": "r²SCAN", "starting_structure": "a calculated one from the Alexandria database"}, "values": {"sites": {"Co1": {"Vzz_1e21_V_per_m2": -2.08, "asymmetry": 0.56, "isotope": "59Co", "quadrupole_coupling_size_MHz": 21.1, "highest_NQR_line_MHz": 4.38}, "Co2": {"Vzz_1e21_V_per_m2": 4.18, "asymmetry": 0.19, "isotope": "59Co", "quadrupole_coupling_size_MHz": 42.5, "highest_NQR_line_MHz": 9.07}, "Si": {"Vzz_1e21_V_per_m2": 3.09, "asymmetry": 0.51}, "B": {"Vzz_1e21_V_per_m2": -0.25, "asymmetry": 0.52, "Vzz_axis": "along c", "isotope": "11B", "quadrupole_coupling_size_MHz": 0.243, "highest_NQR_line_MHz": 0.127}}}, "ground_state": {"method": "r²SCAN", "program": "dft", "energy_above_hull_meV_per_atom": 44, "magnetic_order": "antiferromagnetic"}, "notes_on_the_results": {"notes": ["By Löwdin's projections, B's p orbital along the axis of Vzz holds 0.93 electrons, and the two across it 0.98 each on average. These counts move charge from anions to cations, so they compare only between sites with like neighbours, and to about 0.03 electron. In our tests an imbalance of under 0.2 electron followed the gradient poorly.", "At Co1, Co2 and Si, a coarser mesh of k-points may change the gradient by up to a quarter, or by 0.04 × 10²¹ V/m² where it is small.", "The gradients are those of the magnetic state, whose order, uneven filling of the orbitals or slight distortion can give a site a gradient or an asymmetry that the structure's symmetry forbids. Where it makes a site's atoms differ, the largest is given. Vzz runs from −2.08 to +1.97 at Co1 and from +2.08 to +4.18 at Co2. An NQR line leaves out the hyperfine field of that order, which would split it.", "The remaining notes are on the crystal's structure and ground state.", "In its magnetic order, a distortion strains the crystal by up to 1.3% and shifts atoms by up to 0.09 Å, which is averaged out in the structure that is given."]}, "run_times": {"this_property": ["r²SCAN single point with electric field gradients, 2 runs (18 atoms, spin-polarised): 1.8 min (468 k-points) and 1.9 min (1,080 k-points) on 16 vCPUs (AMD EPYC).", "r²SCAN single point (18 atoms, 576 k-points, spin-polarised): 2.1 min on 16 vCPUs (AMD EPYC).", "Together these used 92 vCPU-minutes."]}}